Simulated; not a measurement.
{"formula": "CaB2C6", "space_group": "Fmm2", "property": "Raman spectrum", "method": {"name": "harmonic modes at Γ, from force constants, Born charges and Raman tensors by perturbation theory in r²SCAN, with Placzek's formula for a powder's areas at 532 nm and 300 K, off resonance", "program": "The DFT code, with our own scripts for the modes, their symmetries and their areas", "known_error": "In our tests on 40 insulators, half of 110 measured Raman lines were met within 1.4%, and nine in ten within 7%; the line of largest area was the one that is measured strongest in 8 of 10 crystals (whose spectra we took from memory), and no efficiency was set against a measured one."}, "notes": ["Strongest means of largest area. Widths aren't calculated, and a narrow line may stand taller.", "Only a few kinds of bond are examined in naming a mode's motion, so it may also stretch others.", "Stability away from Γ wasn't calculated."], "caution": "Some of these results are doubtful; see the notes after them.", "values": {"lines_allowed_by_symmetry": 24, "strongest_line_cm-1": 1400, "strongest_line_percent_of_area": 34, "strongest_line_efficiency_1e-9_per_cm_per_sr": 30000, "total_efficiency_1e-9_per_cm_per_sr": 87000, "lines": [{"frequency_cm-1": 108, "symmetry": "B1", "area_percent_of_strongest": "<1", "kinetic_energy_and_motion": "Ca 66%, C 28%"}, {"frequency_cm-1": 129, "symmetry": "A1", "area_percent_of_strongest": 3, "kinetic_energy_and_motion": "Ca 69%, C 24%"}, {"frequency_cm-1": 317, "symmetry": "B2", "area_percent_of_strongest": "<1", "kinetic_energy_and_motion": "Ca 69%, C 23%"}, {"frequency_cm-1": 391, "symmetry": "B1", "area_percent_of_strongest": 3, "kinetic_energy_and_motion": "C 96%"}, {"frequency_cm-1": 452, "symmetry": "B2", "area_percent_of_strongest": 1, "kinetic_energy_and_motion": "C 90%"}, {"frequency_cm-1": 477, "symmetry": "A1", "area_percent_of_strongest": 33, "kinetic_energy_and_motion": "C 63%, B 35%"}, {"frequency_cm-1": 531, "symmetry": "A2", "area_percent_of_strongest": "<1", "kinetic_energy_and_motion": "C 86%"}, {"frequency_cm-1": 562, "symmetry": "B1", "area_percent_of_strongest": 3, "kinetic_energy_and_motion": "C 73%, B 27%"}, {"frequency_cm-1": 596, "symmetry": "A1", "area_percent_of_strongest": 15, "kinetic_energy_and_motion": "B 63%, C 37%"}, {"frequency_cm-1": 597, "symmetry": "B2", "area_percent_of_strongest": "<1", "kinetic_energy_and_motion": "C 57%, B 43%"}, {"frequency_cm-1": 655, "symmetry": "B2", "area_percent_of_strongest": "<1", "kinetic_energy_and_motion": "C 55%, B 45%"}, {"frequency_cm-1": 697, "symmetry": "B1", "area_percent_of_strongest": 5, "kinetic_energy_and_motion": "C 100%"}, {"frequency_cm-1": 853, "symmetry": "B2", "area_percent_of_strongest": "<1", "kinetic_energy_and_motion": "C 80%, B 19%"}, {"frequency_cm-1": 1130, "symmetry": "A2", "area_percent_of_strongest": "<1", "kinetic_energy_and_motion": "C 99%; stretches C–C"}, {"frequency_cm-1": 1143, "symmetry": "B2", "area_percent_of_strongest": "<1", "kinetic_energy_and_motion": "C 98%; stretches C–C"}, {"frequency_cm-1": 1164, "symmetry": "B1", "area_percent_of_strongest": 45, "kinetic_energy_and_motion": "C 95%; stretches C–C"}, {"frequency_cm-1": 1178, "symmetry": "A1", "area_percent_of_strongest": 16, "kinetic_energy_and_motion": "C 85%, B 15%"}, {"frequency_cm-1": 1187, "symmetry": "A2", "area_percent_of_strongest": "<1", "kinetic_energy_and_motion": "B 51%, C 49%"}, {"frequency_cm-1": 1199, "symmetry": "A1", "area_percent_of_strongest": 4, "kinetic_energy_and_motion": "C 55%, B 45%"}, {"frequency_cm-1": 1217, "symmetry": "B2", "area_percent_of_strongest": "<1", "kinetic_energy_and_motion": "C 74%, B 26%; stretches B–C"}, {"frequency_cm-1": 1258, "symmetry": "A2", "area_percent_of_strongest": "<1", "kinetic_energy_and_motion": "C 67%, B 33%; stretches B–C and C–C"}, {"frequency_cm-1": 1267, "symmetry": "B2", "area_percent_of_strongest": "<1", "kinetic_energy_and_motion": "C 69%, B 31%; stretches B–C"}, {"frequency_cm-1": 1400, "symmetry": "A1", "area_percent_of_strongest": 100, "kinetic_energy_and_motion": "C 82%, B 18%; stretches C–C and B–C"}, {"frequency_cm-1": 1424, "symmetry": "B1", "area_percent_of_strongest": 62, "kinetic_energy_and_motion": "C 55%, B 45%; stretches B–C"}], "optical_modes_by_where_symmetry_allows_them": {"Raman": "4A2", "Raman and infrared": "6A1 + 6B1 + 8B2"}, "mean_electronic_permittivity": 10.13}, "structure": {"cell": {"a": 5.145, "b": 8.849, "c": 9.01}, "sites": [["Ca", "4a", 0, 0, 0], ["B", "8c", 0, 0.2422, 0.336], ["C", "8b", 0.25, 0.25, 0.0841], ["C", "8b", 0.25, 0.25, 0.4234], ["C", "8c", 0, 0.2483, 0.1648]], "relaxed_in": "r²SCAN", "starting_structure": "a calculated one from the Materials Project"}, "ground_state": {"method": "r²SCAN", "program": "dft", "energy_above_hull_meV_per_atom": 42, "magnetic_order": "none"}, "notes_on_the_results": {"notes": ["In the vibration at 1400 cm⁻¹, with the largest move of an atom taken as 0.1 Å, the first-order changes of length include −0.09 to +0.18 Å for C–C (1.45 to 1.48 Å long, and changing most at 1.45), −0.08 to +0.17 Å for B–C (1.51 to 1.54 Å long, and changing most at 1.54) and −0.05 to +0.03 Å for Ca–C (2.65 to 2.67 Å long).", "For the three strongest lines, the sites with at least 15% of the kinetic energy are: C1 (34%), C3 (27%), C2 (21%) and B (18%) in the A1 line at 1400 cm⁻¹; B (45%) and C2 (45%) in the B1 line at 1424 cm⁻¹; C1 (45%) and C3 (44%) in the B1 line at 1164 cm⁻¹. An element's sites are numbered in the structure's order.", "With a least direct gap of only 0.74 eV in r²SCAN, the Raman strengths are rough, and in our test a gap of 1.2 eV gave ZnO the wrong strongest line. They grow fast as a gap narrows, so any error in the gap shows in them, and a laser of 2.33 eV that is near the real gap, or above it, gives other strengths, by resonance.", "Polar modes are given at their transverse frequencies, with only the Raman area that is scattered within about 15 cm⁻¹ of those. Their longitudinal and oblique waves scatter at other frequencies, up to 1461 cm⁻¹, and are left out of the lines, the total and the shares.", "The remaining notes are on the crystal's structure and ground state.", "At its size, the gap in r²SCAN is typically 20 to 40% too narrow, by our tests, and can be under half the real one."]}, "run_times": {"this_property": ["r²SCAN DFPT Γ-point phonons, permittivity and Born charges with their ground state (9 atoms, 360 k-points, 1,080-point k-mesh for the density and further k-points of its own for the field's response): 4.4 min on 4 vCPUs (Intel Xeon Platinum 8488C).", "r²SCAN DFPT Raman tensors and χ⁽²⁾ with their ground state (9 atoms, 5×5×5 k-mesh, 10×10×10 k-mesh for the density and further k-points of its own for the field's response): 9.6 min on 16 vCPUs (Intel Xeon).", "Together these used 2.8 vCPU-hours."]}}